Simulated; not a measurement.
{"formula": "Ca3Pd7Ga2", "space_group": "R-3m", "property": "optical response and colour of a metal", "method": {"name": "r²SCAN", "program": "dft", "known_error": "In our tests on 21 metals, its reflectance near 633 nm missed the measured one by 4 percentage points in the median, but by 19 to 28 in copper, TiN and AuAl₂, and in an earlier test by 38 in VN."}, "notes": ["The spectrum is that of independent particles, without local fields or spin–orbit coupling. The free electrons' damping isn't calculated, but taken as 0.1 eV. The transitions between bands are smeared by 0.1 eV, and their lifetimes, which would smooth peaks and dips, are left out.", "A reflectance is a flat surface's at normal incidence, and the colour is that of its mirror reflection in daylight. They and ε are means over polarisations. The film is free-standing and has that mean ε, and the sunlight is AM1.5G. The sphere is far smaller than the wavelength, and a value for a range is a mean over photon energy.", "The lowest plasmon is taken as the first energy at which ε₁ rises through zero with an ε₂ under 2, or under 5 if that zero is sharp. The strongest peak of energy loss can lie far higher. Over 8 eV ε₁ often grazes zero, so the plasmon can be many eV wide, and another zero could have counted. Its energy hasn't been tested against measurement."], "structure": {"cell": {"a": 5.551, "c": 24.83}, "sites": [["Ca", "3a", 0, 0, 0], ["Ca", "6c", 0, 0, 0.1407], ["Pd", "3b", 0, 0, 0.5], ["Pd", "18h", 0.1663, 0.8337, 0.2555], ["Ga", "6c", 0, 0, 0.3332]], "relaxed_in": "r²SCAN", "starting_structure": "a calculated one from the Alexandria database"}, "values": {"unscreened_plasma_energy_of_free_electrons_eV": 3.39, "least_unscreened_plasma_energy_over_polarisations_eV": 2.84, "polarisation_of_plasmon_and_onset": "along c", "lowest_plasmon_eV": 8.76, "interband_onset_eV": null, "reflectance_percent": {"450 nm": 54, "550 nm": 60, "633 nm": 61, "650 nm": 62}, "permittivity_at_633_nm": {"ε1": -6.8, "ε2": 17}, "interband_ε2": {"0.5 eV": 75, "0.75 eV": 66, "1 eV": 42, "1.25 eV": 29, "1.5 eV": 21, "2 eV": 16, "3 eV": 9.1, "5 eV": 5.1}, "plasmonic_quality_−ε1/ε2_at_633_nm": 0.41, "colour_CIELAB": {"L*": 81, "a*": 0, "b*": 5, "C*": 5}, "sunlight_absorbed_by_an_opaque_piece_percent": 37, "daylight_through_a_10_nm_film_percent": 29, "width_of_hyperbolic_range_eV": 0.0, "absorption_of_a_small_sphere_in_water_um2_per_um3": {"400 to 700 nm": 21, "700 to 1350 nm": 5.0}, "mean_interband_ε2_from_800_to_2500_nm": 44}, "ground_state": {"method": "r²SCAN", "program": "dft", "energy_above_hull_meV_per_atom": 6, "magnetic_order": "none"}, "notes_on_the_results": {"notes": ["The free electrons' plasma energy is 3.39 eV (2.8 across c and 4.3 along c). The plasmon is given for light polarised along c, where the crystal conducts best. That polarisation's ε₁ first rises through zero at 8.04 eV, but with an ε₂ of 2.1 that is too damped to count as a plasmon. With such a loss a zero counts only if its width is under a fifth of its energy, and this one's width is 5.02 eV. The lowest zero that is sharp, or has little loss, is the plasmon at 8.76 eV.", "For light polarised along c, the ε₂ of the transitions between bands is already over 1 at 0.3 eV, the lowest energy that is looked at, so no onset is given. A clear window, in which it stays under 1 just above the plasmon, is looked for only where the plasmon lies under 5 eV.", "At 633 nm, by axis, ε is −3.1 + 18i across c and −14 + 13i along c. Depending on the polarisation, it reflects 56% across c and 72% along c, a contrast of 17 points by the unrounded values.", "The absorption of a small sphere of it in water has no strong, clear peak between 0.5 and 5 eV, but rises to 79 μm² per μm³ by 5 eV. The sphere's plasmon needs ε₁ near −3.5 and a small ε₂.", "From 6.46 eV to 6.98 eV, ε₁ is negative for one polarisation and positive for another, and that is the widest of several such stretches. But to count as hyperbolic it has to be larger in size than ε₂ in both, and no such range is 0.05 eV wide. Within that stretch it comes nearest at 6.60 eV, where ε is 0.23 + 3.2i across c and −1.4 + 3.0i along c."]}, "run_times": {"this_property": ["r²SCAN single point with independent-particle optics (12 atoms, 320 k-points, 207 bands, k·p interpolation between the k-points): 3.5 min on 4 vCPUs (AMD EPYC)."]}}